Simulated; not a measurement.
{"formula": "Sr3P3N7", "space_group": "P2/c", "property": "band gap", "method": {"name": "HSE06, without phonons or spin–orbit coupling, but for the values that name the coupling", "program": "dft"}, "notes": ["HSE06's band edges were sought on its k-mesh, at points where the ground state's bands lie at or near their edges, and where its own levels pointed to a narrower gap. So a place that symmetry doesn't fix is usually taken from those bands, and is only rough.", "Coordinates of k are in the reciprocal axes of the conventional cell."], "structure": {"cell": {"a": 6.897, "b": 7.439, "c": 7.09, "beta": 104.86}, "sites": [["Sr", "2e", 0, 0.0387, 0.25], ["Sr", "4g", 0.2371, 0.3964, 0.9497], ["P", "2f", 0.5, 0.1313, 0.25], ["P", "4g", 0.3257, 0.2068, 0.5754], ["N", "2f", 0.5, 0.7004, 0.25], ["N", "4g", 0.1094, 0.283, 0.5694], ["N", "4g", 0.3267, 0.014, 0.0996], ["N", "4g", 0.3826, 0.2669, 0.3667]], "relaxed_in": "r²SCAN", "starting_structure": "a calculated one from the Open Quantum Materials Database"}, "values": {"band_gap_eV": 4.54, "gap_type": "indirect", "valence_top_at": "near k = (0.09, 0.47, −0.46)", "conduction_bottom_at": "zone-boundary point k = (0.5, 0.5, 0)", "least_direct_gap_eV": 4.66, "least_direct_gap_at": "near k = (0.06, 0, 0.44)", "band_gap_with_spin_orbit_eV": 4.54}, "ground_state": {"method": "r²SCAN", "program": "dft", "energy_above_hull_meV_per_atom": 0, "band_gap_eV": 3.73, "magnetic_order": "none"}, "notes_on_the_results": {"notes": ["Spin–orbit coupling doesn't change the gap in r²SCAN on this structure, and so is taken not to change HSE06's."], "on_the_method": {"known_error": "In our tests on crystals other than halides to which it gave 4 to 6 eV, HSE06 missed 14 measured band gaps by 0.4 eV on average, nearly always too narrow, and 28 edges of absorption by as much, either way."}}, "run_times": {"this_property": ["HSE06 single point with band energies (26 atoms, 20 k-points, bands at 9 k-points): 36 s on 16 vCPUs (AMD EPYC).", "r²SCAN+SOC single point with band energies (26 atoms, 30 k-points, with a search for the band edges over many further k-points): 28 s on 16 vCPUs (AMD EPYC).", "Together these used 17 vCPU-minutes.", "Of these, the runs added for a study of the band edges with spin–orbit coupling (methods run: r²SCAN+SOC) used 7.5 vCPU-minutes.", "A calculation may also rest on runs that weren't added for it."]}}